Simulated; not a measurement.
{"formula": "SrSnO3", "space_group": "Imma", "property": "point defect", "of": {"defect": "Sb on Sn's site"}, "method": {"name": "DD-RSH-CAM supercell at one k-point, with the atoms relaxed from where r²SCAN left them after a search in PBEsol, and corrected for its size, with r²SCAN's changes of energy in a larger supercell of 130 atoms", "program": "VASP 6.6.1, with our DFT code for the band gap and the permittivities, and pydefect 0.10.1 for the correction", "known_error": "Seventeen donors' levels were 0.19 eV from measured ones on average, but the six deeper than 0.1 eV were 0.4 off and the worst 1.7; those tests had no larger supercell and no relaxation in the hybrid."}, "notes": ["Charges from +1 to −1 were calculated, in a supercell of 60 atoms whose images lie 9.9 Å apart. There, at one mean-value k-point, away from Γ, VASP relaxed ten defect structures with PBEsol, and then, with r²SCAN, the best at each charge that the defect held. A relaxation stops, often at its first step in the second functional, once it is predicted to gain under 4 meV more in the first or 8 meV in the second, and that gain is counted. One that runs out of steps may have up to 50 meV left. The size correction (after Kumagai and Oba) uses a static permittivity of 13 to 22 by axis.", "Only the nearest neighbours are listed, so longer bonds may be left out.", "The remaining notes are on the crystal's structure and ground state.", "The gap in r²SCAN is typically 20 to 30% too narrow, by our tests."], "caution": "Some of these results are doubtful; see the notes after them.", "structure": {"cell": {"a": 5.717, "b": 8.051, "c": 5.763}, "sites": [["Sr", "4e", 0, 0.25, 0.4927], ["Sn", "4a", 0, 0, 0], ["O", "4e", 0, 0.25, 0.9268], ["O", "8g", 0.25, 0.0402, 0.25]], "relaxed_in": "r²SCAN", "starting_structure": "a calculated one from the Materials Project"}, "values": {"host_band_gap_eV": 4.81, "stable_charges": [1, 0], "further_charges_may_be_stable": true, "transition_levels": [{"charges": "+1/0", "above_valence_band_eV": 4.79, "below_conduction_band_eV": 0.02, "kind": "shallow donor"}]}, "ground_state": {"method": "r²SCAN", "program": "our DFT code", "energy_above_hull_meV_per_atom": 0, "magnetic_order": "none"}, "notes_on_the_results": {"notes": ["The perfect crystal gains by a distortion that a defect or a carrier set off in another calculation, so it is probably unstable at 0 K, and these numbers are for the undistorted form.", "VASP then relaxed the perfect cell and three of the defect's structures in DD-RSH-CAM, on the same lattice. The perfect cell's atoms moved by up to 0.01 Å, which gained 0.02 eV, and the defect's structures were given the same moves beforehand. The valence-band top is the perfect cell's highest level, moved by r²SCAN's step from its k-point to the true top. The gap of 4.81 eV is DD-RSH-CAM's by our DFT code on r²SCAN's structure, plus the 0.02 eV by which relaxing widened it at the cell's k-point. These values leave out spin–orbit coupling, which hardly changes the ground state's gap. DD-RSH-CAM's share of exact exchange falls from 100% at short range to 25% at long range, which is the inverse of the crystal's electronic permittivity, and is half way between at 0.3 Å.", "With r²SCAN, VASP also relaxed the states that are stable or nearly so in a larger supercell, of 130 atoms whose images lie 12.7 Å apart, and corrected them likewise. That changed their energies by −0.01 eV at +1. DD-RSH-CAM wasn't run in that cell, and its energies at those charges are given the same changes.", "As the Fermi level rises through the gap, the defect's charge goes from +1 to 0. (+1/0) is shallow: no deeper state of its electron was found, and a hydrogen-like model with a calculated band mass of 0.34 free-electron masses binds it by roughly 0.017 eV. No negative state was found to be stable in the gap (though the crossing (+1/−1) lies only 0.18 eV inside the conduction band).", "Counting from the valence-band top, the study from r²SCAN's energies, in HSE06's gap of 3.5 eV, has (+1/0) shallow, about 0.017 eV from the conduction-band bottom by a hydrogen-like model.", "At a charge of +1, it has 6 O at 1.97 Å, where Sn had 6 O at 2.05 Å.", "The defect's own relaxation in DD-RSH-CAM gained 0.04 eV at +1, 0.05 eV at 0 and 0.01 eV at −1.", "At a charge of −1 the extra electrons spread widely from each of the search's usual starting structures that settled in PBEsol, whose conduction band lies too low. So two distorted starting structures were relaxed again at a k-point where that band lies 1.22 eV higher. The lowest structure that kept those electrons localised wasn't the best at that charge back at the usual k-point. A DX centre isn't ruled out.", "A shallow level's depth isn't the hybrid's own, since the model takes its mass and permittivity from the study in r²SCAN. In our tests on nine oxides of Zn, Cd or main-group metals, DD-RSH-CAM's gap was always wider than the measured one, by 0.7 eV on average. So this gap may be too wide, and levels may lie nearer one edge or both than is given.", "Another form of this crystal is 4 meV per atom lower, so this one may be unstable to a distortion that this supercell can't hold."]}, "run_times": {"this_property": ["Our DFT code, r²SCAN DFPT permittivity and Born charges with their ground state (10 atoms, 5×5×5 k-mesh, further k-points of its own for the field's response): 14 s on 16 vCPUs (AMD EPYC).", "Our DFT code, RPA@r²SCAN dielectric matrix at one q-point with its ground state (10 atoms, 4 k-points, 1,191 empty bands, 150 eV screening cutoff): 16 s on 16 vCPUs (AMD EPYC).", "Our DFT code, DD-RSH-CAM single point (10 atoms, 4×4×4 k-mesh): 27 s on 16 vCPUs (AMD EPYC).", "Our DFT code, DD-RSH-CAM's screened stand-in single point with band energies (10 atoms, 4×4×4 k-mesh, bands at 1 k-point): 30 s on 16 vCPUs (AMD EPYC).", "Our DFT code, r²SCAN single point (10 atoms, 4×4×4 k-mesh): 7 s on 4 vCPUs (AMD EPYC).", "Our DFT code, HSE06 single point with band energies (10 atoms, 4×4×4 k-mesh, bands at 1 k-point): 32 s on 16 vCPUs (AMD EPYC).", "Our DFT code, r²SCAN single point with band energies (10 atoms, 5×5×5 k-mesh, bands at 4 k-points): 8 s on 4 vCPUs (AMD EPYC).", "Our DFT code, r²SCAN DFPT Γ-point phonons, permittivity and Born charges with their ground state (10 atoms, 5×5×5 k-mesh, further k-points of its own for the field's response): 25 s on 16 vCPUs (AMD EPYC).", "pydefect, finite-size charge corrections, 14 runs: 2 to 3 s each on 4 vCPUs, summing to 31 s.", "Its runs, timed or not, include those on the perfect crystal, and the semilocal search for the defect's structures."]}}